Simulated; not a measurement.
{"formula": "BeFe2PaO6", "space_group": "P1", "property": "magnetic ground state among collinear orders", "method": {"name": "r²SCAN+U (U = 2.5 eV on Fe)", "program": "dft", "known_error": "On oxides and halides with a U in our tests, it told rightly whether a magnet has a net moment or is an antiferromagnet in 158 of 184, missed measured ordered moments by 0.3 μB on average, and gave an order to 10 of 11 that really have none."}, "notes": ["The moments are spins alone, and a site's is that within a sphere whose radius is about 0.4 of its atom's shortest bond.", "A label such as Fe1 counts that element's sites, in the structure's order.", "The values with spin–orbit coupling rest on a further run, with no atom moved and the spins started along c. All the others leave it out.", "Few compounds of Pa have been made, so a missing competing phase is likelier than usual.", "In our tests on oxides, the gap in r²SCAN with a U missed measured ones by 0.5 eV on average, and was about as often too wide as too narrow."], "caution": "Some of these results are doubtful; see the notes after them.", "values": {"magnetic_order": "antiferromagnetic", "kind_of_order_is_decided_in_this_method": true, "net_moment_μB_per_formula_unit": 0.0, "site_moments_μB": {"Fe1": [3.87, -3.87], "Fe2": [3.34, -3.34], "O1": [0.04, -0.04], "O2": [0.07, -0.07], "O3": [0.11, -0.11], "O4": [0.07, -0.07], "O5": [0.11, -0.11], "O6": [0.12, -0.12]}, "with_spin_orbit": {"sizes_of_spin_moments_μB": {"Fe": {"from": 3.33, "to": 3.87}}}, "without_it_on_the_same_k_points": {"sizes_of_spin_moments_μB": {"Fe": {"from": 3.34, "to": 3.87}}}, "list_of_orders": [{"order": "the ground state's order (spins opposed in none of the Fe1–Fe2 pairs at 3.14 Å, all at 3.17 Å, all at 3.54 Å, none at 4.00 Å and none at 5.07 Å)", "energy_meV_per_magnetic_atom": -32}, {"order": "spins opposed in all of the Fe1–Fe2 pairs at 3.14 Å, all at 3.17 Å, all at 3.54 Å, none at 4.00 Å and none at 5.07 Å", "energy_meV_per_magnetic_atom": -31}, {"order": "spins opposed in none of the Fe1–Fe2 pairs at 3.14 Å, all at 3.17 Å, all at 3.54 Å, all at 4.00 Å and all at 5.07 Å", "energy_meV_per_magnetic_atom": -30}, {"order": "spins opposed in none of the Fe1–Fe2 pairs at 3.14 Å, none at 3.17 Å, all at 3.54 Å, none at 4.00 Å and all at 5.07 Å", "energy_meV_per_magnetic_atom": -29}, {"order": "parallel spins", "energy_meV_per_magnetic_atom": 0}]}, "structure": {"cell": {"a": 4.651, "b": 5.332, "c": 5.592, "alpha": 62.24, "beta": 65.53, "gamma": 79.1}, "sites": [["Be", "1a", 0, 0, 0], ["Fe", "1a", 0.4282, 0.3833, 0.1105], ["Fe", "1a", 0.6106, 0.0407, 0.734], ["Pa", "1a", 0.2681, 0.6761, 0.5344], ["O", "1a", 0.0864, 0.0126, 0.6675], ["O", "1a", 0.1667, 0.7156, 0.1695], ["O", "1a", 0.1685, 0.2832, 0.946], ["O", "1a", 0.5741, 0.3824, 0.3906], ["O", "1a", 0.6236, 0.0121, 0.1404], ["O", "1a", 0.6679, 0.6504, 0.7217]], "relaxed_in": "r²SCAN+U (U = 2.5 eV on Fe)", "starting_structure": "a calculated one from the Alexandria database"}, "ground_state": {"method": "r²SCAN+U", "program": "dft", "energy_above_hull_meV_per_atom": 164}, "notes_on_the_results": {"notes": ["By their coarse meshes of k-points, the list's energies can be several meV off.", "The lowest calculated mixture of competing phases rests on the fitted energy of Fe, with which that metal's compounds are usually off by 0.1 eV for each of its atoms, and seldom by over 0.3. Alloys and other metal-rich compounds of Fe are left out in r²SCAN+U, and one of them might lower the mixture.", "Spins are parallel out to 3.16 Å, and opposed in all of the Fe1–Fe2 pairs at 3.20 Å and in all at 3.49 Å. The spins form alternating (1 −1 1) layers, 2.6 Å apart.", "This is the lowest state found from 19 collinear starts. The list's distances and energies, per Fe, are from rougher runs with fewer k-points, on the structure relaxed from parallel spins. With the two compared states relaxed and with the full k-points, this state lies 36 meV per Fe below parallel spins. The list leaves out further states, from −29 up.", "The electrons with a U may settle in several states, and this is the lowest that a search found in this cell."]}}